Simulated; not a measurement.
{"formula": "NaMn6(P3O10)(P2O7)2", "space_group": "P2_1/m", "property": "band gap and magnetic moments under pressure", "method": {"name": "r²SCAN+U (U = 1.7 eV on Mn), from cells of slightly less and more volume with the shape and atoms relaxed, at 0 K", "program": "dft", "known_error": "In our tests of r²SCAN on nine mostly stiff crystals without moments, the gap's dE/d ln V was on average 1.0 eV from the measured one and its dE/dP 7 meV per GPa, though a soft crystal's error per GPa can be many times that, and those tests say nothing of a magnet's slopes."}, "notes": ["The remaining notes are on the crystal's structure and ground state.", "In our tests on oxides of divalent Mn or Ni, the gap in r²SCAN with a U was mostly too narrow, by up to 1.8 eV.", "r²SCAN+U can choose the wrong magnetic order, or give one to a crystal that really has none."], "caution": "Some of these results are doubtful; see the notes after them.", "structure": {"cell": {"a": 5.37, "b": 26.681, "c": 6.585, "beta": 107.34}, "sites": [["Na", "2e", 0.2301, 0.25, 0.4326], ["Mn", "4f", 0.1236, 0.6833, 0.2795], ["Mn", "4f", 0.1836, 0.5441, 0.6853], ["Mn", "4f", 0.2116, 0.0982, 0.0863], ["P", "2e", 0.4599, 0.25, 0.9132], ["P", "4f", 0.2463, 0.6679, 0.8064], ["P", "4f", 0.2884, 0.5245, 0.2048], ["P", "4f", 0.316, 0.1103, 0.6146], ["O", "2e", 0.1748, 0.25, 0.7871], ["O", "2e", 0.6464, 0.25, 0.781], ["O", "4f", 0.0673, 0.6651, 0.9473], ["O", "4f", 0.1187, 0.6943, 0.5989], ["O", "4f", 0.1265, 0.548, 0.9969], ["O", "4f", 0.1378, 0.5211, 0.367], ["O", "4f", 0.1422, 0.0956, 0.3943], ["O", "4f", 0.1545, 0.1224, 0.7651], ["O", "4f", 0.386, 0.6193, 0.7901], ["O", "4f", 0.4125, 0.0253, 0.1749], ["O", "4f", 0.4616, 0.0592, 0.7054], ["O", "4f", 0.4937, 0.6511, 0.3901], ["O", "4f", 0.4946, 0.7035, 0.9335]], "relaxed_in": "r²SCAN+U (U = 1.7 eV on Mn)", "starting_structure": "a measured one from the Crystallography Open Database"}, "values": {"gap_slope_with_pressure_meV_per_GPa": null, "gap_slope_with_log_volume_eV": null, "least_direct_gap_slope_with_log_volume_eV": null, "log_moment_slope_with_log_volume": 0.05, "hydrostatic_bulk_modulus_GPa": 91.5}, "ground_state": {"method": "r²SCAN+U", "program": "dft", "energy_above_hull_meV_per_atom": 0, "band_gap_eV": 3.97, "magnetic_order": "antiferromagnetic", "kind_of_order_is_decided_in_this_method": false}, "notes_on_the_results": {"notes": ["With 2% less and more volume (steps of 0.02 in ln V), and the shape and atoms relaxed, in the same magnetic order, the pressure changes by +1.94 and −1.72 GPa, which is a bulk modulus of 91.5 GPa. Each 1% of volume changes a by 0.37%, b by 0.46% and c by 0.20%, and the angles too.", "The r²SCAN+U gap changes by +3 meV when squeezed and by −15 meV when stretched. Those make no single slope. The squeezed side alone gives a dE/d ln V of −0.15 eV and the stretched side −0.76, and neither counts as a result.", "The least direct gap changes by +13 meV when squeezed and by −22 meV when stretched. Those make no single slope. The squeezed side alone gives a dE/d ln V of −0.64 eV and the stretched side −1.12, and neither counts as a result.", "The integral of the spin density's size, which is 0.78 μB per atom, changes by −0.09% when squeezed and by +0.09% when stretched, so d ln m/d ln V is 0.05.", "The remaining notes are on the crystal's structure and ground state.", "The magnetic order is undecided, since the lowest states are too close to rank with confidence.", "The gap depends on the order: in r²SCAN+U and on the same k-points, another state, with a net moment of 5.0 μB per formula unit, has a gap that is 0.16 eV narrower."]}, "run_times": {"this_property": ["r²SCAN+U relaxation in a fixed cell, 7 runs (76 atoms, 42 k-points, spin-polarised): from 3.6 min (5 steps) to 6.5 min (9 steps) on 16 vCPUs (AMD EPYC), summing to 36 min.", "r²SCAN+U single point with band energies, 3 runs (76 atoms, 42 k-points, bands at 43 k-points, spin-polarised): 2.2 to 2.9 min each on 16 vCPUs (AMD EPYC), summing to 7.8 min.", "Together these used 12 vCPU-hours."]}}